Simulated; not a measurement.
{"formula": "HgGe4I8", "space_group": "C2/m", "property": "Bader charges", "method": {"name": "r²SCAN+rVV10, with Bader's analysis of the density", "program": "our DFT code", "known_error": "In our tests on over 100 crystals, our DFT code's and VASP's mean charges of an element differed by 0.01 e in the median, and by about 0.3 e at most, in perchlorates, where our DFT code's match a calculation with all the electrons."}, "notes": ["A Bader charge is not an oxidation state: in a salt it's usually smaller, and in an alloy it also counts how the atoms share the space.", "Our own script averages the atoms' charges, and gives any maximum of the density on a bond between two like atoms of a non-metal or metalloid to those atoms.", "The values leave out spin–orbit coupling.", "The remaining notes are on the crystal's structure and ground state.", "The gap of a halide in r²SCAN+rVV10 is typically 25 to 35% too narrow, by our tests."], "caution": "The crystal's structure or ground state is in some doubt; see the notes after the results.", "structure": {"cell": {"a": 14.64, "b": 8.483, "c": 11.33, "beta": 129.7}, "sites": [["Hg", "2a", 0, 0, 0], ["Ge", "4h", 0, 0.2527, 0.5], ["Ge", "4i", 0.2544, 0, 0.5058], ["I", "4i", 0.1844, 0, 0.7033], ["I", "4i", 0.3199, 0, 0.3], ["I", "8j", 0.0673, 0.2565, 0.2999]], "relaxed_in": "r²SCAN+rVV10", "starting_structure": "a calculated one from the Alexandria database"}, "values": {"mean_charges_e": {"Hg": -0.02, "Ge": 0.75, "I": -0.37}, "mean_basin_volumes_Å3": {"Hg": 41.5, "Ge": 19.3, "I": 44.6}}, "ground_state": {"method": "r²SCAN+rVV10", "program": "our DFT code", "energy_above_hull_meV_per_atom": 83, "magnetic_order": "none"}, "notes_on_the_results": {"notes": ["The basins leave out 12% of the cell, where the density is under 0.001 electrons per bohr³.", "The remaining notes are on the crystal's structure and ground state.", "The crystal's strongest bonds, judged by their lengths, formed layers before its relaxation, and now form a three-dimensional network."]}, "run_times": {"this_property": ["Our DFT code, r²SCAN+rVV10 single point with Bader charges (13 atoms, 84 k-points): 25 s on 16 vCPUs (Intel Xeon)."]}}